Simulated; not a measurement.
{"formula": "Cs3MnF6", "space_group": "I4/mmm", "property": "orbital make-up of the electronic states", "method": {"name": "r²SCAN+U (U = 1.7 eV on Mn), with Löwdin's projections of the states", "program": "our DFT code", "known_error": "In our tests on eleven compounds of Cr to Ni, VASP's U, which acts on other orbitals than our DFT code's, gave the d states 1 to 9 points more of the valence edge, in one made the lowest empty state another band's, and moved the d states' centre up by up to 0.4 eV and the anion's p down by up to 0.6 in the five where those were compared, while another choice of orbitals often changes a share by 10 to 60% of itself."}, "notes": ["Our DFT code projects the states on free atoms' orbitals, made orthogonal by Löwdin's method, and our own script averages over energy, so counts and shares are approximate.", "A shell's centre is the mean energy of the middle 80% of its filled states, over all its element's atoms, and its marks are the means around their 10% and 90% points. Its count includes its share of the bonds, so a formally empty shell has one too.", "What a shell has below the lowest energy that is counted, as in the 2s bands of N, O and F, is left out, so its count can be short.", "Energies are from the valence-band top, and states are counted down to −12 eV, or −17 for Cs 5p. A shell may have gaps between its marks, so its centre is a mean and needn't be a level. Weight in a distant band can pull a mark far out, and the centre too.", "The U lowers the filled states of the shell that it acts on and raises the empty ones, so these figures depend on its size.", "The shares of the highest filled and the lowest empty state are means over any states that are degenerate with them. Those within 0.3 eV can differ, since a flatter band nearby can outweigh that state.", "The rest of the states lies in shells that aren't named, such as most elements' outer s, or in no orbital, as between the atoms. Most metals' empty p shells aren't projected on, so their neighbours' counts and shares take in part of that weight.", "The empty d shell of Cs isn't projected on, so the other atoms' shares take in part of that weight.", "These states are calculated without spin–orbit coupling, which would split Cs 5p.", "The remaining notes are on the crystal's structure and ground state.", "In our tests on five chlorides and bromides, the gap in r²SCAN with a U was up to 1.5 eV too narrow. We have tested no fluoride, whose gap may be several eV too narrow.", "r²SCAN+U can choose the wrong magnetic order, or give one to a crystal that really has none."], "caution": "The crystal's structure or ground state is in some doubt; see the notes after the results.", "values": {"filled_shells": {"Cs 5p": {"electrons_per_atom": 6.0, "centre_eV": -7.51, "lower_mark_eV": -7.9, "upper_mark_eV": -6.1}, "Mn 3d": {"electrons_per_atom": 4.8, "centre_eV": -3.87, "lower_mark_eV": -6.0, "upper_mark_eV": -1.0}, "F 2p": {"electrons_per_atom": 5.7, "centre_eV": -3.65, "lower_mark_eV": -5.6, "upper_mark_eV": -2.5}}, "shares_within_0.3_eV_of_the_valence_band_top_percent": {"Mn 3d": 49, "F 2p": 47, "the rest": 4}, "shares_within_0.3_eV_of_the_conduction_band_bottom_percent": {"Mn 3d": 65, "F 2p": 31, "the rest": 5}, "shares_of_the_highest_filled_state_percent": {"F 2p": 49, "Mn 3d": 47, "the rest": 4}, "shares_of_the_lowest_empty_state_percent": {"Mn 3d": 66, "F 2p": 29, "the rest": 5}, "other_spins_edge_below_the_valence_band_top_eV": 2.36, "other_spins_edge_above_the_conduction_band_bottom_eV": 2.01, "top_and_bottom_have_opposite_spins": false}, "structure": {"cell": {"a": 6.59, "c": 9.779}, "sites": [["Cs", "2a", 0, 0, 0], ["Cs", "4d", 0, 0.5, 0.25], ["Mn", "2b", 0, 0, 0.5], ["F", "4e", 0, 0, 0.2855], ["F", "8h", 0.2993, 0.2993, 0]], "relaxed_in": "r²SCAN+U (U = 1.7 eV on Mn)", "starting_structure": "a calculated one, made by putting other elements into a structure from the Materials Project or the Crystallography Open Database and relaxing it with the learned potential PET-OMat"}, "ground_state": {"method": "r²SCAN+U", "program": "our DFT code", "energy_above_hull_meV_per_atom": 16, "magnetic_order": "ferromagnetic", "kind_of_order_is_decided_in_this_method": false}, "notes_on_the_results": {"notes": ["The highest energy at which Cs 5p holds most of the states is −6.90 eV, and the next band begins 0.75 eV above that.", "The remaining notes are on the crystal's structure and ground state.", "Another structure of this formula, one built by analogy in space group P4/mnc, lies 8 meV per atom below the crystal.", "The magnetic order is undecided, since the lowest states are too close to rank with confidence.", "The electrons with a U may settle in several states, and this is the lowest that a search found in this cell."]}, "run_times": {"this_property": ["Our DFT code, r²SCAN+U single point with density of states (10 atoms, 5×5×5 k-mesh, 12×12×12 k-mesh for the density of states, spin-polarised): 36 s on 16 vCPUs (Intel Xeon)."]}}